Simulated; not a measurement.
{"formula": "Sc4HfN5", "space_group": "Immm", "property": "plasma frequency and Fermi velocity", "method": {"name": "r²SCAN", "program": "The DFT code and BoltzTraP2 26.3.1", "known_error": "In our tests on 28 metals, its plasma frequencies missed the measured ones by 13% in the median and were mostly too high, most of all in the magnets Fe and FeSn, at 1.7 and 2.6 times the measured."}, "notes": ["BoltzTraP2 interpolated the bands from 312 irreducible k-points. The sums over the Fermi surface are at 300 K, without spin–orbit coupling. The plasma frequency is Drude's, unscreened. All electrons are taken to have one mean free path λ, which isn't calculated. Correlations that make electrons heavier are left out."], "structure": {"cell": {"a": 3.184, "b": 4.491, "c": 15.931}, "sites": [["Sc", "4i", 0, 0, 0.2014], ["Sc", "4i", 0, 0, 0.3979], ["Hf", "2a", 0, 0, 0], ["N", "2d", 0.5, 0, 0.5], ["N", "4j", 0.5, 0, 0.0974], ["N", "4j", 0.5, 0, 0.2998]], "relaxed_in": "r²SCAN", "starting_structure": "a calculated one from the Alexandria database"}, "values": {"plasma_frequency_eV": 4.42, "rms_fermi_velocity_1e5_m_per_s": 7.93, "resistivity_times_mean_free_path_1e-16_ohm_m2": 20.7, "lowest_plasma_frequency_eV": 4.02, "highest_plasma_frequency_eV": 4.72, "resistivity_times_mean_free_path_along_best_axis_1e-16_ohm_m2": 18.0, "resistivity_times_mean_free_path_along_worst_axis_1e-16_ohm_m2": 25.9}, "ground_state": {"method": "r²SCAN", "program": "dft", "energy_above_hull_meV_per_atom": 6, "magnetic_order": "none"}, "notes_on_the_results": {"notes": ["The plasma frequency is 4.72 eV along b, 4.50 along a and 4.02 along c, with a root mean square of 4.42. On their own k-mesh, these sums have 0.14 states per eV and atom at the Fermi level.", "The resistivity times λ is 18.0 × 10⁻¹⁶ Ω m² along b, 19.6 along a and 25.9 along c, with a harmonic mean of 20.7."]}, "run_times": {"this_property": ["r²SCAN single point with band energies (10 atoms, 400 k-points, bands at 120 k-points): 21 s on 4 vCPUs (AMD EPYC).", "r²SCAN single point with band energies, 2 runs (10 atoms, 400 k-points): 9 s (bands at 312 k-points) and 11 s (bands at 320 k-points) on 16 vCPUs (AMD EPYC).", "BoltzTraP2, band interpolation and Boltzmann transport, 2 runs (10 atoms, 4 bands): 9 s (120 irreducible k-points) and 10 s (312 irreducible k-points) on 4 vCPUs (Intel Xeon).", "Together these used 8.0 vCPU-minutes."]}}